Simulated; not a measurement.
{"formula": "Fe5O3F7", "space_group": "C2", "property": "refractive index and optical absorption", "method": {"name": "r²SCAN+U by independent particles, moved to HSE06's gap, without excitons, local fields, phonons or spin–orbit coupling", "program": "dft", "known_error": "We have no test on magnets, and in our tests on 54 other crystals with direct gaps over 1.2 eV, it missed the refractive index measured below the gap by 3% on average."}, "notes": ["In a magnet one shift for all transitions is crude, and those within an ion's own shell, which colour many such crystals, are missing.", "The onsets share the error of HSE06's gap. In our tests on 44 magnetic insulators of 3d metals, HSE06 missed the measured gap, mostly an edge of absorption, by 0.7 eV on average, and was usually too wide.", "Coordinates of k are in the reciprocal axes of the conventional cell.", "The remaining notes are on the crystal's structure and ground state.", "In our tests on five chlorides and bromides, the gap in r²SCAN with a U was up to 1.5 eV too narrow. We have tested no fluoride, whose gap may be several eV too narrow.", "r²SCAN+U can choose the wrong magnetic order, or give one to a crystal that really has none."], "caution": "Some of these results are doubtful; see the notes after them.", "structure": {"cell": {"a": 6.581, "b": 6.721, "c": 15.565, "beta": 89.79}, "sites": [["Fe", "2a", 0, 0, 0], ["Fe", "2b", 0, 0.4727, 0.5], ["Fe", "4c", 0.0014, 0.0224, 0.3942], ["Fe", "4c", 0.0263, 0.4905, 0.6931], ["Fe", "4c", 0.0287, 0.5003, 0.8989], ["Fe", "4c", 0.0214, 0.9971, 0.1997], ["O", "4c", -0.0017, 0.3115, 0.4003], ["O", "4c", 0.1791, 0.9986, 0.0979], ["O", "4c", 0.1964, 0.999, 0.2931], ["F", "2a", 0, 0.2941, 0], ["F", "2a", 0, 0.7055, 0], ["F", "4c", 0.0035, 0.7021, 0.599], ["F", "4c", 0.007, 0.2965, 0.7955], ["F", "4c", 0.0087, 0.7006, 0.7941], ["F", "4c", 0.2029, 0.0079, 0.5009], ["F", "4c", 0.2115, 0.9996, 0.9007], ["F", "4c", 0.2155, 0.0023, 0.7124]], "relaxed_in": "r²SCAN+U (U = 2.5 eV on Fe)", "starting_structure": "a calculated one from the Materials Project"}, "values": {"refractive_index_at_long_wavelengths": 1.91, "electronic_permittivity": 3.63, "refractive_index_at_589_nm": 2.03, "refractive_index_at_589_nm_by_polarisation": {"along b": 1.86, "at 27° from a": 2.01, "at 27° from c": 2.21}, "birefringence_at_long_wavelengths": 0.239, "birefringence_at_589_nm": 0.344, "abbe_number": null, "onset_of_direct_absorption_at_1_per_μm_eV": 1.84, "onset_above_band_gap_eV": 0.47, "onset_of_direct_absorption_at_10_per_μm_eV": 2.92, "direct_absorption_at_589_nm_per_μm": 4.0, "efficiency_of_an_ideal_solar_cell_0.5_μm_thick_by_direct_absorption_percent": 13.4}, "ground_state": {"method": "r²SCAN+U", "program": "dft", "energy_above_hull_meV_per_atom": 35, "magnetic_order": "ferrimagnetic"}, "notes_on_the_results": {"notes": ["Every transition is moved up by 0.51 eV, which makes the least direct gap 1.38 eV, as in HSE06. That is also its band gap.", "The transition across r²SCAN+U's least direct gap, at the zone-boundary point k = (0, 1, 0), is forbidden or nearly so: its Kane energy 2|p|²/m is under 0.01 eV. No transition at that point up to 3.0 eV higher has a mean Kane energy of 1 eV.", "Direct absorption that is under 1 per μm, but can still matter in a thick piece, begins at the least direct gap of 1.38 eV.", "Some polarisation reaches 1 per μm at 1.82 eV, but from 2.30 to 2.50 eV none does, and only at 2.84 eV do they all. The first polarisation lies nearly perpendicular to the ab plane and the last nearly perpendicular to the bc plane, 77° apart. In between, the strongest absorption falls back to 0.04 per μm, at 2.44 eV.", "Up to 8 eV, the mean ε₂, smoothed by 0.1 eV, has 5 peaks, of which the lowest in energy and the most prominent are 0.35 at 2.1 eV, 2.1 at 3.0 eV, 2.6 at 3.6 eV and 2.8 at 6.7 eV.", "Light of 589 nm lies above the direct gap, so the index there is the real part of a complex one, which we haven't tested and which can change fast with the wavelength. The mean index rises by 0.1365 from 656 to 486 nm, for an Abbe number of 7.3, which doesn't count, since the crystal absorbs at or near those wavelengths.", "Sunlight (AM1.5G) offers 33.8 mA/cm² above the band gap of 1.38 eV, of which a film 500 nm thick on a mirror, with no reflection at its front, absorbs 13.8. With only the radiative loss of a perfect absorber with that gap, a film's efficiency would be 13.4%.", "A weaker band lies below the main absorption, and the onset at 1 per μm may be either's."]}, "run_times": {"this_property": ["HSE06 single point with band energies (30 atoms, 30 k-points, bands at 4 k-points, spin-polarised): 9.5 min on 16 vCPUs (Intel Xeon).", "r²SCAN+U single point with independent-particle optics (30 atoms, 120 k-points, 60-point k-mesh for the optics, 277 bands, k·p interpolation between the k-points, spin-polarised): 6.7 min on 16 vCPUs (Intel Xeon).", "r²SCAN+U single point with independent-particle optics (30 atoms, 120 k-points, 1 k-point for the optics, 88 empty bands, spin-polarised): 4.8 min on 16 vCPUs (Intel Xeon).", "Together these used 5.6 vCPU-hours."]}}